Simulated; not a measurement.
{"formula": "Ag3AsS3", "space_group": "R3c", "property": "spontaneous polarisation and its reversal", "method": {"name": "r²SCAN, with a search for a non-polar structure from which the Berry phase could be followed, at 0 K", "program": "The DFT code, with our own scripts for that search", "known_error": "The error of these figures isn't known, since our tests against measurement counted no such run."}, "notes": ["Of six far references that were found, DFT was given only the two that a learned potential, PET-OMat, chose after relaxing each itself. No value here is the potential's.", "References were sought only in the crystal's primitive cell. An antipolar order that needs a larger cell wasn't tried, and could lie far lower, even below the crystal.", "The search can miss a real ferroelectric, as in our tests it did NaNO₂, which reverses by turning its groups.", "The remaining notes are on the crystal's structure and ground state.", "r²SCAN puts Cu's and Ag's filled d levels too high, so such a compound's gap is typically 0.6 to 1.1 eV too narrow, and can close."], "caution": "Some of these results are doubtful; see the notes after them.", "structure": {"cell": {"a": 10.733, "c": 9.138}, "sites": [["Ag", "18b", 0.0374, 0.4135, 0], ["As", "6a", 0, 0, 0.1167], ["S", "18b", 0.2155, 0.0996, 0.9971]], "relaxed_in": "r²SCAN", "starting_structure": "a measured one from the Crystallography Open Database"}, "values": {"spontaneous_polarisation_μC_per_cm2": null, "switching_barrier_upper_bound_meV_per_atom": null, "polar_well_depth_upper_bound_meV_per_atom": null, "ideal_switching_field_upper_bound_MV_per_cm": null}, "ground_state": {"method": "r²SCAN", "program": "dft", "energy_above_hull_meV_per_atom": 0, "magnetic_order": "none"}, "notes_on_the_results": {"notes": ["This run failed a check, so its figures are only in these notes, as calculated, and aren't given as values. The non-polar structure that was found is so distant that, without a firm path to it, it says little of the polar well.", "No polarisation or barrier is given. The reference is a non-polar structure halfway to the reversed crystal, but it has no gap, or one under 0.15 eV, in r²SCAN (whose gaps are usually too narrow). Each atom is taken straight to a nearby place of its kind in the reversed copy, so routes on which a group turns far, and most on which layers slide, aren't tried.", "Relaxed with its symmetry held, the reference has space group C2/c, and came out 253 meV per atom above the crystal.", "With its own axes and origin, it has a = 8.029 Å, b = 13.303 Å, c = 5.686 Å and beta = 97.23°, with Ag at 4e (0, 0.0482, 0.25), Ag at 8f (0.1294, 0.3801, 0.5681), As at 4c (0.25, 0.25, 0), S at 4e (0, 0.271, 0.25) and S at 8f (0.2481, 0.0651, 0.0381).", "Another reference, in space group C2/c, lies 268 meV per atom above the crystal. It gives no polarisation, since it has no gap, or one under 0.15 eV, in r²SCAN (whose gaps are usually too narrow).", "The search found only far references, which take a large shear, or a shift of over 1.2 Å for some atom or 0.56 Å as a root mean square. A real crystal may well not switch by so long a route."]}, "run_times": {"this_property": ["The learned potential PET-OMat, screening of polarisation-switching paths (14 atoms, 6 paths): 31 s on 4 vCPUs (AMD EPYC).", "r²SCAN relaxation, 4 runs (14 atoms): from 17 s (36 k-points, 12 steps) to 24 s (160 k-points, 6 steps) on 16 vCPUs (AMD EPYC), summing to 79 s.", "r²SCAN single point, 2 runs (14 atoms): 20 s (320 k-points) and 22 s (324 k-points) on 16 vCPUs (AMD EPYC).", "Together these used 34 vCPU-minutes."]}}